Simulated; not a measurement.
{"formula": "MnCoRuSb", "space_group": "F-43m", "property": "magnetocrystalline anisotropy and orbital moments", "method": {"name": "r²SCAN with spin–orbit coupling, by second variation with a local stand-in for r²SCAN's exchange–correlation kernel in the spins' response", "program": "dft", "known_error": "We haven't tested its orbital moments against measurements."}, "notes": ["Orbital moments are means over a site's atoms, within atomic spheres, in second variation, and positive where parallel to the atom's spin.", "The finest k-mesh has 729 points, with 45 empty bands and a smearing of 0.1 eV.", "The remaining notes are on the crystal's structure and ground state.", "r²SCAN puts the magnetic metals Cr, Fe and Co too low in energy beside many of their compounds, so one that has been made can seem unstable, most of all where that element is among its competing phases.", "r²SCAN can give a metal moments that are too large, or that the real one lacks, and can choose the wrong order."], "values": {"anisotropy_constant_MJ_per_m3": null, "spin_magnetisation_T": 1.02, "orbital_moments_μB": {"spins along a": {"Mn": 0.022, "Co": 0.041, "Ru": -0.045}}}, "structure": {"cell": {"a": 6.114}, "sites": [["Mn", "4a", 0, 0, 0], ["Co", "4c", 0.25, 0.25, 0.25], ["Ru", "4d", 0.75, 0.75, 0.75], ["Sb", "4b", 0.5, 0.5, 0.5]], "relaxed_in": "r²SCAN", "starting_structure": "a calculated one from the Open Quantum Materials Database"}, "ground_state": {"method": "r²SCAN", "program": "dft", "energy_above_hull_meV_per_atom": 43, "magnetic_order": "ferromagnetic"}, "notes_on_the_results": {"notes": ["Spin–orbit coupling is added to the collinear state by second variation. In r²SCAN the spin moments within atomic spheres are Mn 3.61, Co 1.39, Ru 0.16 μB.", "The crystal and its order are cubic, so to second order in the coupling no direction is favoured. The fourth-order constant that is left isn't calculated. In a metal it is usually some hundredths of a MJ/m³, but can be much more where an atom has a large orbital moment."]}, "run_times": {"this_property": ["r²SCAN single point with force-theorem magnetic anisotropy (4 atoms, 9×9×9 k-mesh, spin-polarised): 32 s on 4 vCPUs (AMD EPYC)."]}}